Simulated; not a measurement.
{"formula": "ZrW2O8", "space_group": "P2_13", "property": "lattice thermal conductivity", "of": {"temperature_K": 300}, "method": {"name": "the phonons' Boltzmann equation with three-phonon, four-phonon and isotope scattering, and wave-like tunnelling between branches, on forces from r²SCAN", "program": "The DFT code, phono3py 4.13 and FourPhonon 1.3, with our own scripts for the force constants", "known_error": "In our tests near 300 K, some in PBEsol, crystals that were too anharmonic for this method or had imaginary modes came out at 0.3 to 4 times the measured value."}, "notes": ["Wavevectors q are in the reciprocal axes of the conventional cell.", "The values leave out spin–orbit coupling.", "The remaining notes are on the crystal's structure and ground state.", "In a wide-gap oxide of Ti, V, Nb, Ta, Mo or W, the gap in r²SCAN is typically 0 to 15% below the measured edge of absorption, by our tests."], "caution": "Some of these results are doubtful; see the notes after them.", "structure": {"cell": {"a": 9.21}, "sites": [["Zr", "4a", 0.2516, 0.2516, 0.2516], ["W", "4a", 0.5914, 0.5914, 0.5914], ["W", "4a", 0.8497, 0.8497, 0.8497], ["O", "4a", 0.484, 0.484, 0.484], ["O", "4a", 0.7409, 0.7409, 0.7409], ["O", "12b", 0.036, 0.8064, 0.8166], ["O", "12b", 0.0442, 0.3036, 0.188]], "relaxed_in": "r²SCAN", "starting_structure": "a measured one from the Crystallography Open Database"}, "values": {"conductivity_W_per_m_K": null}, "ground_state": {"method": "r²SCAN", "program": "dft", "energy_above_hull_meV_per_atom": 47, "magnetic_order": "none"}, "notes_on_the_results": {"notes": ["The conductivity isn't settled, since the calculation gives its phonons a mean width of 11.6% of their frequencies, which is too wide for the method, whose limit is 8%. That width may be the method's error, since the crystal has stiff bonds, with phonons up to 1035 cm⁻¹, and where such bonds swing, as in a molecular ion, this method can overstate four-phonon scattering. Without four-phonon scattering, whose calculated rates are unsure once they are so high, the mean width would be 4.8%. The fitted force constants give no imaginary phonon.", "The solution itself came to 0.77 W/(m K), as a mean over directions. That and the figures below may be far off, and count as no values. In our tests, crystals that were too anharmonic mostly came out at 0.4 to 0.9 times their measured conductivities, but CuI at 4 times. The force constants were fitted to the forces in 32 randomly displaced supercells, with Born charges found by perturbation theory with r²SCAN.", "The heat capacity is 1.74 MJ/(m³ K). In displacements as large as classical thermal motion's, the cubic forces are 15% of the harmonic ones. The strongest bonds set that figure, which says little of a loosely held atom. Over all the modes, most of which carry little heat, the phonons' widths are on average 11.6% of their frequencies, and would be 4.8% without four-phonon scattering. Four-phonon collisions make 43% of the scattering of those that carry the heat.", "Half of the heat is carried by phonons below 46 cm⁻¹, and nine tenths below 304, in a spectrum that reaches 1035 and whose widest gap runs from 401 to 735. Half is carried by free paths of over 0.89 nm, in modes that hold 2.9% of the heat capacity. Half is carried by phonons that are faster than 1.2 km/s, and half by those that live longer than 0.89 ps. These medians follow whichever modes still carry the heat, so more scattering can raise them.", "By frequency, in steps of 50 cm⁻¹ from zero, the shares of the heat are 55, 13, 9, 6, 4, 3, 5 and 4%, with 2% above 400. By branch, counted from the lowest at each wavevector, the first 6 carry 20, 17, 3, 2, 4 and 2%, and the other 126 together 51%.", "These are the 8 modes with the largest shares of the heat on this mesh of 125 wavevectors, each with its number of equivalent wavevectors, its frequency, speed and lifetime, and their joint share: branch 2 at q = (1/5, 0, 0), ×6, 17 cm⁻¹, 2.0 km/s, 9.7 ps, 13.5%; branch 1 at q = (1/5, 0, 0), ×6, 14 cm⁻¹, 1.8 km/s, 8.8 ps, 10.3%; branch 1 at q = (1/5, 1/5, 0), ×12, 21 cm⁻¹, 1.6 km/s, 4.1 ps, 6.6%; branch 7 at q = (1/5, 1/5, 0), ×12, 47 cm⁻¹, 2.1 km/s, 1.1 ps, 2.8%; branch 1 at q = (2/5, 0, 0), ×6, 25 cm⁻¹, 1.3 km/s, 3.5 ps, 1.4%; branch 5 at q = (2/5, 2/5, 0), ×12, 43 cm⁻¹, 1.1 km/s, 2.4 ps, 1.2%; branch 2 at q = (2/5, 0, 0), ×6, 29 cm⁻¹, 1.3 km/s, 2.5 ps, 1.0%; branch 5 at q = (2/5, 1/5, 1/5), ×24, 39 cm⁻¹, 1.0 km/s, 1.2 ps, 1.0%. The modes nearest Γ also stand for the longer waves that the mesh misses, so their shares, and those of the lowest frequencies, depend on the mesh. The four-phonon rates are sampled at random, so the lifetime and share of a mode that is scattered mostly that way can be far off.", "It would be 18% higher without four-phonon scattering, the same with one isotope of each element, and the same by relaxation times, which treat every collision as resisting the flow. Tunnelling between modes gives 82% of it, or 0.63 W/(m K), which is left out of the shares of the heat above. Tunnelling isn't calculated again for any figure in grains, with one isotope or without four-phonon scattering. Our own correction for the longest sound waves, which phono3py's mesh samples poorly, gives 2% of the conductivity. In grains of 100 nm, whose walls scatter every phonon, it is 0.76 W/(m K), or 99% as much.", "At 300 K its phonons are strongly damped. Heat then also shifts their frequencies, which is left out, and can change the value by a third or more. The widths and the four-phonon share may be too high, and the conductivity too low, since the crystal has stiff bonds, with phonons up to 1035 cm⁻¹, and where such bonds swing, as in a molecular ion, this method can overstate four-phonon scattering.", "A separate calculation of its harmonic spectrum, by frozen waves, found no imaginary mode at its own wavevectors.", "The remaining notes are on the crystal's structure and ground state.", "Another structure of this formula, one built by analogy with a form of ZrMo₂O₈, in space group C2/m, lies 5 meV per atom below the crystal."]}, "run_times": {"this_property": ["Drawing of randomly displaced supercells: 3 s on 4 vCPUs (Intel Xeon).", "r²SCAN single point, 36 runs: from 11 s (132 atoms, 2 k-points) to 76 s (220 atoms, 4 k-points) on 16 vCPUs, summing to 16 min.", "r²SCAN DFPT permittivity and Born charges with their ground state (44 atoms, 3×3×3 k-mesh, 3×3×3 k-mesh for the density and further k-points of its own for the field's response): 39 s on 16 vCPUs (AMD EPYC).", "phono3py and FourPhonon, phonon Boltzmann transport with three-phonon scattering and randomly sampled four-phonon processes, after a fit of force constants to given forces (44 atoms, 125 three-phonon q-points): 4.1 min on 16 vCPUs (AMD EPYC).", "Together these used 5.7 vCPU-hours."]}}